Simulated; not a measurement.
{"formula": "YMgSn", "space_group": "I4/mmm", "property": "optical response and colour of a metal", "method": {"name": "r²SCAN", "program": "dft", "known_error": "In our tests on 21 metals, its reflectance near 633 nm missed the measured one by 4 percentage points in the median, but by 19 to 28 in copper, TiN and AuAl₂, and in an earlier test by 38 in VN."}, "notes": ["The spectrum is that of independent particles, without local fields or spin–orbit coupling. The free electrons' damping isn't calculated, but taken as 0.1 eV. The transitions between bands are smeared by 0.1 eV, and their lifetimes, which would smooth peaks and dips, are left out.", "A reflectance is a flat surface's at normal incidence, and the colour is that of its mirror reflection in daylight. They and ε are means over polarisations. The film is free-standing and has that mean ε, and the sunlight is AM1.5G. The sphere is far smaller than the wavelength, and a value for a range is a mean over photon energy. The dip is the lowest clear local minimum from 390 to 750 nm, and its place is only rough.", "The lowest plasmon is taken as the first energy at which ε₁ rises through zero with an ε₂ under 2, or under 5 if that zero is sharp. The strongest peak of energy loss can lie far higher. Over 8 eV ε₁ often grazes zero, so the plasmon can be many eV wide, and another zero could have counted. Its energy hasn't been tested against measurement."], "caution": "The crystal's structure or ground state is in some doubt; see the notes after the results.", "structure": {"cell": {"a": 4.396, "c": 15.887}, "sites": [["Y", "4e", 0, 0, 0.1663], ["Mg", "4c", 0, 0.5, 0], ["Sn", "4e", 0, 0, 0.3643]], "relaxed_in": "r²SCAN", "starting_structure": "a calculated one from the Alexandria database"}, "values": {"unscreened_plasma_energy_of_free_electrons_eV": 3.08, "least_unscreened_plasma_energy_over_polarisations_eV": 2.1, "polarisation_of_plasmon_and_onset": "across c", "lowest_plasmon_eV": 13.48, "interband_onset_eV": null, "reflectance_percent": {"450 nm": 43, "550 nm": 47, "633 nm": 44, "650 nm": 43}, "permittivity_at_633_nm": {"ε1": 7.3, "ε2": 15}, "dip_in_reflectance": {"wavelength_nm": 700, "reflectance_percent": 42}, "interband_ε2": {"0.5 eV": 30, "0.75 eV": 24, "1 eV": 23, "1.25 eV": 19, "1.5 eV": 17, "2 eV": 16, "3 eV": 14, "5 eV": 7.4}, "colour_CIELAB": {"L*": 74, "a*": -2, "b*": 3, "C*": 4}, "sunlight_absorbed_by_an_opaque_piece_percent": 51, "daylight_through_a_10_nm_film_percent": 28, "width_of_hyperbolic_range_eV": 0.0, "absorption_of_a_small_sphere_in_water_um2_per_um3": {"400 to 700 nm": 14, "700 to 1350 nm": 7.1}, "mean_interband_ε2_from_800_to_2500_nm": 22}, "ground_state": {"method": "r²SCAN", "program": "dft", "energy_above_hull_meV_per_atom": 0, "magnetic_order": "none"}, "notes_on_the_results": {"notes": ["The free electrons' plasma energy is 3.08 eV (3.5 across c and 2.1 along c). The plasmon is given for light polarised across c, where the crystal conducts best. That polarisation's ε₁ first rises through zero at 1.42 eV, but with an ε₂ of 13 that is too damped to count as a plasmon. The lowest zero that is sharp, or has little loss, is the plasmon at 13.48 eV.", "For light polarised across c, the ε₂ of the transitions between bands is already over 1 at 0.3 eV, the lowest energy that is looked at, so no onset is given. A clear window, in which it stays under 1 just above the plasmon, is looked for only where the plasmon lies under 5 eV.", "At 633 nm, depending on the polarisation, it reflects 43% across c and 47% along c, a contrast of 4 points.", "The absorption of a small sphere of it in water has no strong, clear peak between 0.5 and 5 eV, but rises to 70 μm² per μm³ by 5 eV. The sphere's plasmon needs ε₁ near −3.5 and a small ε₂.", "From 0.36 eV to 1.41 eV, ε₁ is negative for one polarisation and positive for another, and that is the widest of several such stretches. But to count as hyperbolic it has to be larger in size than ε₂ in both, and no such range is 0.05 eV wide. Within that stretch it comes nearest at 0.54 eV, where ε is −14 + 41i across c and 8.1 + 24i along c.", "The remaining notes are on the crystal's structure and ground state.", "Learned potentials relaxed some other structures of this formula and put them higher, and DFT didn't calculate them, so one may still be lower."]}, "run_times": {"this_property": ["r²SCAN single point with independent-particle optics (6 atoms, 400 k-points, 53 empty bands, k·p interpolation between the k-points): 6.2 min on 4 vCPUs (AMD EPYC)."]}}